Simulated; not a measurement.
{"formula": "PSe", "space_group": "P2_1/c", "property": "lattice thermal conductivity", "of": {"temperature_K": 600}, "method": {"name": "the phonons' Boltzmann equation with three-phonon, four-phonon and isotope scattering, and wave-like tunnelling between branches, on forces from r²SCAN+rVV10", "program": "The DFT code, phono3py 4.13 and FourPhonon 1.3, with our own scripts for the force constants", "known_error": "Our test against measurement left out runs that failed such a check."}, "notes": ["An element's sites are numbered in the order in which the structure lists them.", "Wavevectors q are in the reciprocal axes of the conventional cell.", "The remaining notes are on the crystal's structure and ground state.", "The gap in r²SCAN+rVV10 is typically 20 to 30% too narrow, by our tests."], "caution": "Some of these results are doubtful; see the notes after them.", "values": {"conductivity_W_per_m_K": null}, "structure": {"cell": {"a": 11.145, "b": 7.328, "c": 11.443, "beta": 115.52}, "sites": [["P", "4e", 0.17, 0.1941, 0.2413], ["P", "4e", 0.1747, 0.6295, 0.3061], ["P", "4e", 0.2648, 0.0062, 0.1565], ["P", "4e", 0.3271, 0.6922, 0.9467], ["Se", "4e", 0.1059, 0.7141, 0.6149], ["Se", "4e", 0.1945, 0.0521, 0.428], ["Se", "4e", 0.3274, 0.0801, 0.8069], ["Se", "4e", 0.4393, 0.6078, 0.8308]], "relaxed_in": "r²SCAN+rVV10", "starting_structure": "a calculated one from the Materials Project"}, "ground_state": {"method": "r²SCAN+rVV10", "program": "dft", "energy_above_hull_meV_per_atom": 0, "magnetic_order": "none"}, "notes_on_the_results": {"notes": ["The conductivity isn't settled, since much of the heat would pass by tunnelling between modes, which this method overestimates in a crystal of weakly bound layers, chains or molecules.", "The solution itself came to 0.42 W/(m K), as a mean over directions. That and the figures below may be far off, and count as no values. The force constants were fitted to the forces in 70 randomly displaced supercells, with Born charges found by perturbation theory with r²SCAN.", "By direction, the solution came to 0.22 W/(m K) along a, 0.84 along b and 0.20 along c. The lowest isn't settled, since much of it is tunnelling between modes, which this method overestimates across weakly bound layers or chains. The middle principal value, 0.23, may be too high, since 44% of it is tunnelling between modes, which this method overestimates across weakly bound chains or molecules.", "The heat capacity is 1.52 MJ/(m³ K). In displacements as large as classical thermal motion's, the cubic forces are 22% of the harmonic ones. The strongest bonds set that figure, which says little of a loosely held atom. Over all the modes, most of which carry little heat, the phonons' widths are on average 4.6% of their frequencies, and would be 2.2% without four-phonon scattering. Four-phonon collisions make 25% of the scattering of those that carry the heat.", "Half of the heat is carried by phonons below 31 cm⁻¹, and nine tenths below 129, in a spectrum that reaches 444 and whose widest gap runs from 240 to 294. Half is carried by free paths of over 4.6 nm, in modes that hold 1.3% of the heat capacity. Half is carried by phonons that are faster than 1.3 km/s, and half by those that live longer than 3.1 ps. These medians follow whichever modes still carry the heat, so more scattering can raise them.", "By frequency, in steps of 20 cm⁻¹ from zero, the shares of the heat are 23, 41, 9, 7, 1, 5, 4, 1 and 2%, with 5% above 180. By branch, counted from the lowest at each wavevector, the first 6 carry 13, 12, 14, 12, 6 and 4%, and the other 90 together 40%.", "These are the 8 modes with the largest shares of the heat on this mesh of 175 wavevectors, each with its number of equivalent wavevectors, its frequency, speed and lifetime, and their joint share: branch 4 at q = (1/5, 1/7, 0), ×4, 29 cm⁻¹, 3.7 km/s, 6.4 ps, 5.7%; branch 3 at q = (0, 1/7, 0), ×2, 28 cm⁻¹, 4.0 km/s, 8.9 ps, 5.7%; branch 4 at q = (1/5, 1/7, −1/5), ×4, 29 cm⁻¹, 3.0 km/s, 3.8 ps, 2.2%; branch 3 at q = (1/5, 0, −1/5), ×2, 15 cm⁻¹, 2.1 km/s, 10 ps, 1.6%; branch 3 at q = (0, 0, 1/5), ×2, 16 cm⁻¹, 2.3 km/s, 7.7 ps, 1.5%; branch 2 at q = (1/5, 1/7, −1/5), ×4, 16 cm⁻¹, 1.7 km/s, 7.3 ps, 1.4%; branch 3 at q = (1/5, 0, 0), ×2, 15 cm⁻¹, 2.2 km/s, 6.8 ps, 1.2%; branch 2 at q = (1/5, 1/7, 0), ×4, 16 cm⁻¹, 1.8 km/s, 5.8 ps, 1.2%. The modes nearest Γ also stand for the longer waves that the mesh misses, so their shares, and those of the lowest frequencies, depend on the mesh. The four-phonon rates are sampled at random, so the lifetime and share of a mode that is scattered mostly that way can be far off.", "It would be 29% higher without four-phonon scattering, 1% higher with one isotope of each element, and the same by relaxation times, which treat every collision as resisting the flow. Tunnelling between modes gives 36% of it, or 0.15 W/(m K), which is left out of the shares of the heat above. Our own correction for the longest sound waves, which phono3py's mesh samples poorly, gives 8% of the conductivity. In grains of 100 nm, whose walls scatter every phonon, it is 0.40 W/(m K), or 95% as much. That includes 0.15 W/(m K) of tunnelling, which was calculated again with the walls' scattering added to the modes' widths. Of the heat in those grains, tunnelling aside, half is carried below 32 cm⁻¹ and nine tenths below 131, and the lowest three branches carry 36%. Tunnelling isn't calculated again for the mean values without four-phonon scattering and with one isotope of each element, but is held at 0.15 W/(m K).", "By the fitted force constants, the lowest optical mode at Γ is 23 cm⁻¹, with 75% of its kinetic energy on Se (20% on Se4 and 20% on Se1) and 25% on P; and the lowest mode of the waves that double the cell, at q = (0, 0, 1/2), is 15 cm⁻¹, with 72% of its kinetic energy on Se (19% on Se1 and 18% on Se2) and 28% on P. Under 40 cm⁻¹ the fit can be off by tens of cm⁻¹, and can hide a weak instability. A mode can be low because its atoms are heavy, so these shares needn't show which atom is held most loosely.", "At 600 K its phonons are strongly damped. Heat then also shifts their frequencies, which is left out, and can change the value by a third or more.", "A separate calculation of its harmonic spectrum, by frozen waves, found no imaginary mode at its own wavevectors.", "The remaining notes are on the crystal's structure and ground state.", "Learned potentials relaxed some other structures of this formula and put them higher, and DFT didn't calculate them, so one may still be lower."]}, "run_times": {"this_property": ["Drawing of randomly displaced supercells: 4 s on 4 vCPUs (AMD EPYC).", "r²SCAN+rVV10 single point, 74 runs: from 16 s (96 atoms, 4 k-points) to 1.7 min (160 atoms, 2×2×2 k-mesh) on 16 vCPUs, summing to 48 min.", "r²SCAN DFPT permittivity and Born charges with their ground state (32 atoms, 24 k-points, further k-points of its own for the field's response): 85 s on 16 vCPUs (AMD EPYC).", "phono3py and FourPhonon, phonon Boltzmann transport with three-phonon scattering and randomly sampled four-phonon processes, after a fit of force constants to given forces (32 atoms, 175 three-phonon q-points): 11 min on 16 vCPUs (AMD EPYC).", "Together these used 16 vCPU-hours."]}}